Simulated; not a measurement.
{"step": "N2H4* → NH2NH* + H*", "covered_by": "acac*, 3 in the cell, or 1.6 a nm²", "abbreviations": {"acac": "acetylacetonate, C5H7O2"}, "face": "Ir(211)", "about": "Part of a network of reactions for the thermal atomic layer deposition of Ir on itself. The slab was cut from the crystal at rev-vdW-DF2's lattice (a = 3.859 Å), and is 8.5 Å thick, with its lowest 50% of atoms held. It has (111) terraces three atoms wide, between (100) steps. In rev-vdW-DF2's tests of this slab with Cl, CO and an adatom, a finer k-mesh than the energies' moved an energy of adsorption by up to 0.008 eV (0.4%), a wider cell (where the site was the same) by 0.009 eV (0.5%), and more held layers by 0.02 eV (1.2%), where the percentages are of those energies' mean size.", "method": "Plane-wave PAW DFT in our DFT code. rev-vdW-DF2 made the structures and vibrations, from starts that learned potentials proposed, and r²SCAN+rVV10, optB88-vdW and RPBE are single points on those structures. optB88-vdW is close kin to rev-vdW-DF2, so their agreement shows little. RPBE has no dispersion, so it binds large fragments too weakly, to the slab and to each other. A star marks what is adsorbed. Energies are electronic, with no zero-point energy unless they say so. PET-MAD ran with D3 dispersion. The slab is Ir120, with its lowest 60 atoms held, in a cell of 1.82 nm² by 27.5 Å, with a dipole correction. Its k-mesh is 2×2 shifted for structures and 2×2 shifted for energies, which are extrapolated from a Gaussian smearing of 0.2 eV. Each energy had a search for lower electronic states. rev-vdW-DF2's also tested for a magnet, and the other methods have spin only where it found one. In a bond or a structure the slab's atoms are marked (s) and the layer's (l), and z is from the slab's highest atom under the layer alone. Atoms count as bonded within 1.22 times the sum of their covalent radii plus 0.1 Å, and hollows of different stacking aren't told apart. Wavenumbers are with the slab held still, so by the reduced mass the stretch of a bond to one of its atoms is too low, by up to about half where that atom is much the lighter. The layer is held still too, so the stretch of a heavy atom's bond to one of its light atoms can be several times too low. The layer's copies are spectators, and whatever the equation names is added to them. Every structure has that same count, which stay whole on the slab but are arranged anew, and its energy is taken against the layer alone, as its own search arranged it, which needn't be the lowest way. What is added can squeeze the spectators into the rest of a small cell, which can cost more than on a wide face at this coverage. Only a metal atom that is added, bare or in a complex, may bond to spectators, and not if one of its ligands is their like. Any other bond to one counts as another species, and so as another step. Whether such a layer would form, or last at a process's temperature, isn't tested here. Each reactant and product is at its lowest found, in a cell of its own with the whole layer.", "the_layer_alone_in_rev-vdW-DF2": {"copies_by_their_bonds": {"C to 1 Ir (×2); O to 1 Ir (×2)": 2, "C to 1 Ir (×3); O to 1 Ir (×2)": 1}}, "search": "The learned potential PET-MAD began 18 scans and 40 guesses with the bonds half made, tried tops in 64 further arrangements of the spectators, and refined the lowest. DFT tried 3 of its lowest paths, and a lower one may exist. Moves between sites, of the spectators too, are taken to be faster than the step.", "known_errors": ["Against 15 barriers of small molecules on Ru, Rh, Ir and NiAl, derived from measurements (three are those of functionals that match molecular beams, one of them RPBE), the mean absolute error was 0.41 eV (46% of the mean size) in rev-vdW-DF2, 0.50 (55%) in r²SCAN+rVV10, 0.35 (39%) in optB88-vdW and 0.16 (18%) in RPBE. On average rev-vdW-DF2 put the 7 from the gas 0.56 eV (77%) too low, the 5 splittings on the surface 0.29 eV (31%) too low and the 3 recombinations 0.28 eV (22%) too high. In rev-vdW-DF2, 29 differences between them of over 0.2 eV (0.87 on average) were 58% off, and 86% had the right sign. So rev-vdW-DF2 missed our pass mark (0.2 eV and 25%, with differences under 50% off and 85% right in sign). RPBE met it. Trends between faces are barely tested. No measured case had a halogen, a precursor or a large ligand, or was on Mo or a silicide.", "That check is of clean faces. Among spectators only two values were checked, water's binding among O on Ru and CO's barrier to burning among O on Rh (with 0.44 of a layer, against the measured 0.5), and the mean absolute error was 0.18 eV (20% of the mean size) in rev-vdW-DF2, 0.33 (37%) in r²SCAN+rVV10, 0.18 (21%) in optB88-vdW and 0.27 (30%) in RPBE. These are too few for a pass.", "A lower arrangement may exist. A fragment that is no step's reactant has seldom had such a start.", "Of 161 random states and tops on covered faces, a search twice as long from another seed found one lower by over 0.1 eV for 29 (18%), by 1.12 eV at most, and only a higher one for 25. It found one for 1 of the 2 that had none.", "In 14 random cases with no spin in the narrower cells, VASP's r²SCAN+rVV10 gave the saddles' heights over their two ends within 0.008 eV of this program's on average (1.0% of their mean size), and 0.04 eV at worst."], "outcome": "The top is a saddle that was converged on DFT's forces, with a negative curvature along its mode. DFT relaxations from its two sides gave the structures before and after it. Those could stop at 0.05 eV/Å, so either may be a shelf and no true minimum.", "top_above_the_reactants_eV": {"covered": {"rev-vdW-DF2": 0.78, "r²SCAN+rVV10": 0.76, "optB88-vdW": 0.88, "RPBE": 0.86, "range": "0.12 eV, 15% of their mean size (0.12 eV without RPBE)"}, "clean": {"rev-vdW-DF2": 0.66, "r²SCAN+rVV10": 0.7, "optB88-vdW": 0.7, "RPBE": 0.75}}, "top_above_the_free_molecule_eV": {"covered": {"rev-vdW-DF2": -1.36, "r²SCAN+rVV10": -1.54, "optB88-vdW": -1.26, "RPBE": -0.62, "range": "0.92 eV, 77% of their mean size (0.28 eV without RPBE)", "signs": "agree"}, "clean": {"rev-vdW-DF2": -1.42, "r²SCAN+rVV10": -1.64, "optB88-vdW": -1.31, "RPBE": -0.48}}, "top_above_the_products_eV": {"covered": {"rev-vdW-DF2": 1.08, "r²SCAN+rVV10": 1.12, "optB88-vdW": 1.14, "RPBE": 1.22, "range": "0.14 eV, 12% of their mean size (0.06 eV without RPBE)"}, "clean": {"rev-vdW-DF2": 1.19, "r²SCAN+rVV10": 1.33, "optB88-vdW": 1.18, "RPBE": 1.14}}, "reaction_energy_eV": {"covered": {"rev-vdW-DF2": -0.3, "r²SCAN+rVV10": -0.36, "optB88-vdW": -0.27, "RPBE": -0.36, "range": "0.09 eV, 28% of their mean size (0.09 eV without RPBE)", "signs": "agree"}, "clean": {"rev-vdW-DF2": -0.53, "r²SCAN+rVV10": -0.63, "optB88-vdW": -0.48, "RPBE": -0.38}}, "rise_of_the_top_from_the_clean_face_eV": {"rev-vdW-DF2": 0.06, "r²SCAN+rVV10": 0.1, "optB88-vdW": 0.05, "RPBE": -0.15, "range": "0.25 eV, of values near zero (0.05 eV without RPBE)", "signs": "differ, but only by RPBE's"}, "rates": {"about": "By transition-state theory, at kT/h over the highest in free energy of the top and the two sides, with no tunnelling, diffusion or count of equivalent paths. Where two fragments meet, a constant is per site, and is to be multiplied by both coverages. The adsorbate's atoms vibrate harmonically on a rigid slab, with imaginary modes and those under 50 cm⁻¹ raised to that, which understates the entropy of what is loosely bound. They leave out the layer's own vibrations and the entropy of its arrangements.", "°C": [200, 300, 400], "forward": {"rev-vdW-DF2_zero_point_change_to_the_top_eV": -0.24, "rev-vdW-DF2_prefactor_over_the_top_at_300_°C_per_s": "7.1e+12", "log10_rate_constant_per_s": {"rev-vdW-DF2": [7.0, 8.1, 8.9], "r²SCAN+rVV10": [7.2, 8.3, 9.0], "optB88-vdW": [6.0, 7.3, 8.2], "RPBE": [6.1, 7.4, 8.3], "range": [1.2, 1.0, 0.8], "range_without_RPBE": [1.2, 1.0, 0.8]}}, "backward": {"rev-vdW-DF2_zero_point_change_to_the_top_eV": -0.06, "rev-vdW-DF2_prefactor_over_the_top_at_300_°C_per_s": "7.2e+12", "log10_rate_constant_per_s": {"rev-vdW-DF2": [1.9, 3.9, 5.3], "r²SCAN+rVV10": [1.5, 3.5, 5.0], "optB88-vdW": [1.3, 3.4, 4.8], "RPBE": [0.5, 2.7, 4.2], "range": [1.4, 1.2, 1.1], "range_without_RPBE": [0.6, 0.5, 0.5]}}, "from_the_gas": {"about": "Of an ideal gas that is trapped at every collision, and then either leaves or takes this step, on 15 sites a nm². It assumes a free way to where the path begins, which may be a ready hole in the layer, so the real chance may be orders of magnitude lower.", "collisions_per_site_and_s_at_10_Pa": [14000.0, 13000.0, 12000.0], "log10_chance_per_collision_if_the_way_in_is_free": {"rev-vdW-DF2": [0.0, 0.0, 0.0], "r²SCAN+rVV10": [0.0, 0.0, 0.0], "optB88-vdW": [0.0, 0.0, 0.0], "RPBE": [0.0, 0.0, 0.0], "range": [0.0, 0.0, 0.0], "range_without_RPBE": [0.0, 0.0, 0.0]}}}, "in_rev-vdW-DF2": {"apart": {"N2H4*": "N to 1 Ir (×2)", "H*": "H to 2 Ir", "NH2NH*": "N to 1 Ir (×2)"}, "along_the_path": {"before": {"eV_against_the_top_on_the_structures_mesh": -0.62, "parting_N1–H3_Å": 1.04, "bonded": "N to 1 Ir (×2)"}, "top": {"eV_against_the_top_on_the_structures_mesh": 0.0, "parting_N1–H3_Å": 1.49, "bonded": "N to 1 Ir (×2); H to 1 Ir"}, "after": {"eV_against_the_top_on_the_structures_mesh": -0.58, "parting_N1–H3_Å": 2.8, "bonded": "N to 1 Ir (×2); H to 2 Ir"}}, "at_the_top": {"bonds_to_the_slab_Å": {"N1–Ir(s)": [2.07], "H3–Ir(s)": [1.77], "N4–Ir(s)": [2.14]}, "own_bonds_Å": {"N1–H2": 1.03, "N1–N4": 1.44, "N4–H5": 1.03, "N4–H6": 1.03}, "bader_charge_e": 0.05, "bader_charges_e": {"N1": -0.65, "H2": 0.37, "H3": 0.19, "N4": -0.67, "H5": 0.39, "H6": 0.42}, "work_function_eV": {"the_layer_alone": 3.97, "with_it": 3.6}, "wavenumbers_cm-1": "1022i 149 207 285 405 432 531 609 831 897 1027 1058 1184 1279 1544 3221 3334 3359", "to_the_nearest_spectators_Å": ["H6–O(l) 2.52", "H2–H(l) 3.85", "N1–O(l) 3.99"], "structure_Å": "N1 0.00 0.00 1.44; H2 0.22 -0.48 2.32; H3 1.02 -0.05 0.35; N4 -0.40 1.37 1.63; H5 -0.95 1.50 2.49; H6 0.42 2.01 1.64; Ir(s) -1.16 -0.87 -0.04; Ir(s) 1.13 -0.39 -1.39; Ir(s) -1.66 1.81 -0.04; O(l) 1.96 3.99 1.37; H(l) 3.59 -1.34 3.96; O(l) -0.67 -3.89 2.05"}}, "notes": ["Some of the clean face's values are from a cell of another width."], "doubts": ["The barrier to getting through the layer from the gas has no estimate here, and may be what limits this step."], "run_times": ["a search for a fragment's layers with the learned potential PET-MAD (260 atoms): 10,130 s on 16 vCPUs (AMD EPYC).", "anneals by molecular dynamics, and relaxations with a learned potential, and not DFT (162 atoms): 131 s on one shared H100.", "relaxations with a learned potential, and not DFT (162 atoms): 2 s on one shared H100.", "rev-vdW-DF2 relaxation of a slab in our DFT code, 5 runs (162 atoms): 926 to 1,694 s each on 16 vCPUs (AMD EPYC, Intel Xeon).", "rev-vdW-DF2 single point on a slab in our DFT code, with a search for lower electronic states, 6 runs (162 to 168 atoms): 196 to 1,807 s each on 16 vCPUs (AMD EPYC, Intel Xeon).", "a search for a fragment's poses with the learned potential PET-MAD (126 atoms): 364 s on 16 vCPUs (AMD EPYC).", "a search for a step's saddles with the learned potential PET-MAD, 2 runs (126 to 168 atoms): 1,216 to 1,866 s each on 16 vCPUs (AMD EPYC).", "a search for a fragment's poses among spectators with the learned potential PET-MAD (168 atoms): 890 s on 16 vCPUs (AMD EPYC).", "rev-vdW-DF2 search for a saddle and its ends in our DFT code, with the learned potential PET-MAD choosing the steps (168 atoms): 2,900 s on 16 vCPUs (AMD EPYC).", "r²SCAN+rVV10 single point on a slab in our DFT code, with a search for lower electronic states, 3 runs (162 to 168 atoms): 311 to 1,214 s each on 16 vCPUs (AMD EPYC, Intel Xeon).", "optB88-vdW single point on a slab in our DFT code, with a search for lower electronic states, 3 runs (162 to 168 atoms): 117 to 348 s each on 16 vCPUs (AMD EPYC, Intel Xeon).", "RPBE single point on a slab in our DFT code, with a search for lower electronic states, 3 runs (162 to 168 atoms): 82 to 116 s each on 16 vCPUs (AMD EPYC, Intel Xeon).", "rev-vdW-DF2 force constants of an adsorbate by finite differences in our DFT code (168 atoms): 1,682 s on 16 vCPUs (AMD EPYC)."]}